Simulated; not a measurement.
{"formula": "ZnBeSe2", "space_group": "Cm", "property": "electronic permittivity and Born charges", "method": {"name": "HSE06 perturbation theory, with the ions held, on the structure from r²SCAN", "program": "dft", "known_error": "In our tests of HSE06 on 19 crystals without moments, the electronic permittivity was typically 2% from the measured one, and at worst 35% too low."}, "notes": ["The indices and the reflectance, at normal incidence, hold well below the gap and above the vibrations, and the polarisability is by Clausius and Mossotti's relation. A single permittivity is a mean over directions, and the single index and the reflectance follow from the mean electronic permittivity. The principal indices are listed lowest first, and the birefringence is their spread.", "Tensors have x along a and y in the plane of a and b, and a Born tensor is that of the atom at its site's listed position, with a row for each direction of the field. An element's sites are numbered in the structure's order.", "The structure's stability wasn't tested in HSE06.", "The remaining notes are on the crystal's structure and ground state.", "The gap in r²SCAN is typically 20 to 30% too narrow, by our tests."], "caution": "Some of these results are doubtful; see the notes after them.", "structure": {"cell": {"a": 12.651, "b": 3.815, "c": 6.663, "beta": 99.62}, "sites": [["Zn", "2a", 0, 0, 0], ["Zn", "2a", 0.244, 0, 0.7361], ["Be", "2a", 0.4933, 0, 0.4861], ["Be", "2a", 0.7489, 0, 0.2486], ["Se", "2a", 0.1955, 0, 0.0757], ["Se", "2a", 0.4391, 0, 0.7872], ["Se", "2a", 0.6731, 0, 0.5305], ["Se", "2a", 0.9292, 0, 0.3205]], "relaxed_in": "r²SCAN", "starting_structure": "a calculated one from the Alexandria database"}, "values": {"electronic_permittivity": 5.83, "refractive_index": 2.41, "principal_refractive_indices": [2.407, 2.407, 2.428], "birefringence": 0.021, "reflectance_below_the_gap": 0.172, "electronic_polarisability_Å3_per_formula_unit": 11.7, "electronic_permittivity_tensor": [[5.79, 0, -0.01], [0, 5.8, 0], [-0.01, 0, 5.89]], "born_charges_e": [{"site": "Zn1", "mean": 1.99, "tensor": [[1.96, 0, 0.09], [0, 1.92, 0], [-0.03, 0, 2.07]]}, {"site": "Zn2", "mean": 2.0, "tensor": [[1.99, 0, -0.04], [0, 1.91, 0], [0.12, 0, 2.09]]}, {"site": "Be1", "mean": 1.71, "tensor": [[1.73, 0, -0.11], [0, 1.74, 0], [-0.01, 0, 1.67]]}, {"site": "Be2", "mean": 1.71, "tensor": [[1.7, 0, 0.04], [0, 1.82, 0], [-0.12, 0, 1.6]]}, {"site": "Se1", "mean": -1.84, "tensor": [[-1.71, 0, -0.03], [0, -1.97, 0], [-0.07, 0, -1.83]]}, {"site": "Se2", "mean": -1.9, "tensor": [[-1.84, 0, 0.05], [0, -1.78, 0], [0.08, 0, -2.07]]}, {"site": "Se3", "mean": -1.86, "tensor": [[-1.99, 0, 0.06], [0, -1.75, 0], [0.06, 0, -1.86]]}, {"site": "Se4", "mean": -1.8, "tensor": [[-1.85, 0, -0.05], [0, -1.89, 0], [-0.04, 0, -1.67]]}]}, "ground_state": {"method": "r²SCAN", "program": "dft", "energy_above_hull_meV_per_atom": 19, "magnetic_order": "none"}, "notes_on_the_results": {"notes": ["Those differ slightly, which adds to the error of any difference between the runs, and can by itself fail a check.", "The field's first k-mesh was too coarse, so HSE06's response is from a finer one."]}, "run_times": {"this_property": ["HSE06 single point (8 atoms, 16 k-points): 11 s on 16 vCPUs (AMD EPYC).", "HSE06 DFPT permittivity and Born charges with their ground state (8 atoms, 16 k-points): 2.9 min on 16 vCPUs (AMD EPYC).", "HSE06 DFPT permittivity and Born charges with their ground state (8 atoms, 72 k-points, further k-points of its own for the field's response): 3.6 min on 16 vCPUs (AMD EPYC).", "Together these used 1.8 vCPU-hours."]}}